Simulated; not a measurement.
{"formula": "Tb3ONSe2", "space_group": "C2/m", "property": "large polarons", "method": {"name": "r²SCAN, by Fröhlich's model and Feynman's solution of it, from the band masses, the Born charges and the vibrations at Γ", "program": "our DFT code", "known_error": "In our tests on six simple semiconductors and halides, the electrons' coupling lay within 20% of the value that follows from measurements in five (listed by Devreese, arXiv:cond-mat/0004497) and was half of it in CuCl (whose measured phonon we took from memory), and holes, edges of d or f bands and compounds of Pb, Bi or Po weren't tested; none of those tests used our PAW files with 4f in the core."}, "notes": ["Spin–orbit coupling is left out. Where an edge is made of the levels of Se, other than s levels, it can change that carrier's mass severalfold, and the other values change with the mass.", "With 4f held in the core, the band edges are those of the other electrons, and the real crystal may have a 4f level between them.", "Masses are in electron masses, at the polar phonons' energy from each band edge, and α is the Fröhlich coupling. The model leaves out short-range forces, which can trap a carrier whatever its α.", "Here k is in the reciprocal vectors of the cell that is given.", "The remaining notes are on the crystal's structure and ground state.", "Tb is calculated as trivalent, with its 4f electrons held in the core, so their moment and levels are left out. Its PAW file is pslibrary's, regenerated with an added f projector that was set by agreement with VASP.", "Tb's filled 4f level can really lie above the anions' bands, and narrow the gap greatly.", "The gap in r²SCAN is usually too narrow, unless a real 4f level lies inside it."], "values": {"electron_frohlich_coupling": 2.29, "electron_polaron_binding_meV": 89, "electron_polaron_mass_m_e": 1.9, "hole_frohlich_coupling": null, "hole_polaron_binding_meV": null, "hole_polaron_mass_m_e": null, "mean_longitudinal_polar_phonon_meV": 38}, "structure": {"cell": {"a": 15.548, "b": 3.914, "c": 9.753, "beta": 98.17}, "sites": [["Tb", "4i", 0.0476, 0, 0.2586], ["Tb", "4i", 0.1943, 0, 0.675], ["Tb", "4i", 0.3926, 0, 0.0555], ["O", "4i", 0.4627, 0, 0.8623], ["N", "4i", 0.0952, 0, 0.811], ["Se", "4i", 0.2141, 0, 0.1497], ["Se", "4i", 0.3702, 0, 0.5289]], "relaxed_in": "r²SCAN", "starting_structure": "a calculated one from the Materials Project"}, "ground_state": {"method": "r²SCAN", "program": "our DFT code", "energy_above_hull_meV_per_atom": 2, "magnetic_order_without_4f_moments": "none"}, "notes_on_the_results": {"notes": ["ε∞ is 6.06 and ε₀ is 15.0, and 1/ε∞ − 1/ε₀, as a mean over directions, is 0.0983. The longitudinal polar modes that screen most lie between 16 and 79 meV. One mean stands for them only roughly.", "Electrons, at the zone-boundary point k = (1, 0, 0): the conductivity mass is 0.96, and α uses ⟨√m⟩² = 1.3. Summed over the polar modes, α is 2.29, and with a mean phonon of 38 meV the length √(ħ/2mω) is 8.7 Å. The polaron is bound by 89.1 meV, and its mass is 1.9. With the band's anisotropy, the coupling is taken to add to the polaron's mass as α = 3.14 would in a round band. By direction and band, the masses run from about 0.40 to 3.9 or more, so one mass stands for them only roughly.", "Holes, at the zone-boundary point k = (0, 0, 0.5): the conductivity mass is 1.3, and α uses ⟨√m⟩² = 1.5. Summed over the polar modes, α is 2.38, and with a mean phonon of 38 meV the length √(ħ/2mω) is 8.0 Å. The polaron is bound by 94.5 meV, and its mass is 2.4. With the band's anisotropy, the coupling is taken to add to the polaron's mass as α = 3.05 would in a round band. By direction and band, the masses run from about 0.65 to 4.6 or more, so one mass stands for them only roughly. None of these numbers for the holes counts as a value, since in r²SCAN another valley at a point near k = (0.99, 0, 0), or a flat stretch of the band, lies within 0.05 eV of their edge, and the model leaves that out."]}, "run_times": {"this_property": ["Our DFT code, r²SCAN DFPT Γ-point phonons, permittivity and Born charges with their ground state (14 atoms, 60 k-points, 768-point k-mesh for the field's response in a reduced basis): 24 min on 16 vCPUs (AMD EPYC).", "Our DFT code, r²SCAN single point with band energies, 2 runs (14 atoms, 36 k-points, bands at 105 k-points): 11 to 13 s each on 16 vCPUs (AMD EPYC).", "Our DFT code, r²SCAN single point with band energies, 3 runs (14 atoms, 36 k-points): from 12 s to 15 s (both of those: bands at 5 k-points) on 4 vCPUs (AMD EPYC), summing to 41 s.", "Together these used 6.7 vCPU-hours."]}}